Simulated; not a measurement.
{"formula": "DyCd2", "space_group": "P6/mmm", "property": "phonon-limited electrical resistivity", "method": {"name": "Harmonic phonons and their coupling to the electrons by linear response in r²SCAN, without spin–orbit coupling, and then the Boltzmann equation, whose result our own script scales to the converged plasma energy", "program": "our DFT code", "known_error": "In our tests it gave 0.35 to 1.6 times the measured resistivities of 37 compounds, and typically 0.85 times, but no crystal in those tests has 4f moments."}, "notes": ["The mesh of phonons stands for a supercell 14 Å wide. The electrons' smearing of 0.4 eV, with which the phonons were calculated, can hide a weak charge-density wave. For the sums over the Fermi surface, the phonons and their coupling were interpolated onto a much denser mesh.", "The resistivity that is given without an axis is the inverse of the conductivity's mean over directions, the mean free path is a mean too, and the plasma energy a root mean square.", "The 4f moments of Dy, which would scatter the carriers too, are left out.", "In our tests on 20 superconductors, λ in r²SCAN was typically 1.5 times the value inferred from experiment.", "The remaining notes are on the crystal's structure and ground state.", "Dy is calculated as trivalent, with its 4f electrons held in the core, so their moment and levels are left out. Its PAW file is pslibrary's, regenerated with an added f projector that was set by agreement with VASP."], "caution": "Some of these results are doubtful; see the notes after them.", "values": {"resistivity_300K_microohm_cm": 29, "resistivity_by_axis_300K_microohm_cm": {"a": 31, "c": 26}, "resistivity_rise_300K_percent_per_K": 0.34, "resistivity_77K_microohm_cm": 6.7, "resistivity_of_8nm_wire_along_best_of_three_axes_300K_microohm_cm": 32, "current_weighted_mean_free_path_300K_nm": 4.7, "drude_lifetime_300K_fs": 5.8, "electronic_thermal_conductivity_by_wiedemann_franz_300K_W_per_m_K": 25, "plasma_energy_eV": 5.4, "plasma_energy_by_axis_eV": {"a": 4.7, "c": 6.6}, "root_mean_square_fermi_speed_1e6_m_per_s": 0.64, "states_of_both_spins_at_fermi_level_per_eV_per_atom": 0.66, "electron_phonon_coupling_lambda": 0.66, "transport_electron_phonon_coupling": 0.77, "phonon_energy_below_which_half_of_the_transport_coupling_lies_meV": 6.2, "phonon_energy_below_which_half_of_the_resistivity_at_77K_lies_meV": 5.9}, "structure": {"cell": {"a": 4.897, "c": 3.467}, "sites": [["Dy", "1a", 0, 0, 0], ["Cd", "2d", "1/3", "2/3", 0.5]], "relaxed_in": "r²SCAN", "starting_structure": "a calculated one from the Materials Project"}, "ground_state": {"method": "r²SCAN", "program": "our DFT code", "energy_above_hull_meV_per_atom": 0, "magnetic_order_without_4f_moments": "none"}, "notes_on_the_results": {"notes": ["In μΩ cm, the resistivity is 1207 times the transport coupling, λ_tr, over the square of the plasma energy in eV, times 0.99 for how fully 300 K excites the phonons, and times 0.93 for the rest: the current favours the states that scatter least, and the bands change within kT of the Fermi level. The rise with temperature and the value at 77 K are by Ziman's formula, which at 77 K lay 10 to 80% above the full Boltzmann equation in our tests.", "The wire is a square one along c, the best of three directions at right angles, whose walls scatter every electron diffusely. Wires in other directions may differ: in our two tests on cubic metals, they gave up to 7% more in NiAl, and about twice as much in ReO₃.", "The mean free path isn't scaled to the converged plasma energy, and its convergence with the mesh for the Fermi surface wasn't checked. With an eighth of the points on the mesh for the Fermi surface, the resistivity comes out 2% lower, and changes by up to 3% along single directions, and the wire's differs by 3%. The full mesh's density of states is within 3% of the converged one. The phonons' own mesh wasn't refined. At q = (0.5, 0, 0) and q = (0.5, 0, 0.5) in the reciprocal axes of the cell that is given, where a distortion would double the primitive cell, the phonons are merely interpolated, so an instability there could be missed.", "The remaining notes are on the crystal's structure and ground state.", "An estimate puts this formula's other structure higher. It rests on a stored DFT result in our DFT code's r²SCAN+rVV10, shifted by a fit to the scale of our DFT code's r²SCAN. Only the shift depends on a structure that a learned potential relaxed."]}, "run_times": {"this_property": ["Our DFT code, r²SCAN single point (3 atoms, 175 k-points): 6 s on 4 vCPUs (Intel Xeon Platinum 8259CL).", "Our DFT code, r²SCAN relaxation, 2 runs (3 atoms, 5 steps): 7 s (704 k-points) and 23 s (3,724 k-points) on 4 vCPUs (Intel Xeon 6975P-C).", "Our DFT code, r²SCAN DFPT electron–phonon coupling with its ground state, Boltzmann resistivity and Eliashberg equations (3 atoms, 288 k-points, 36-point q-mesh, 7,776-point fine k- and q-mesh): 2.4 min on 16 vCPUs (AMD EPYC).", "Together these used 41 vCPU-minutes."]}}